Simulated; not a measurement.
{"formula": "MoSi", "space_group": "P4/nmm", "property": "orbital make-up of the electronic states", "method": {"name": "r²SCAN, with Löwdin's projections of the states", "program": "our DFT code", "known_error": "In our tests on 61 crystals, our DFT code and VASP agreed within 0.05 eV on a centre and 1 point on a share nine times in ten, but another choice of orbitals often changes a share by 10 to 60% of itself, and typically moves a centre by 0.1 eV, or by 0.3 for an early metal's d and 0.7 for a metal's p."}, "notes": ["Our DFT code projects the states on free atoms' orbitals, made orthogonal by Löwdin's method, and our own script averages over energy, so counts and shares are approximate.", "A shell's centre is the mean energy of the middle 80% of its filled states, over all its element's atoms, and its marks are the means around their 10% and 90% points. Its count includes its share of the bonds, so a formally empty shell has one too.", "Energies are from the Fermi level, and states are counted down to −17 eV. A shell may have gaps between its marks, so its centre is a mean and needn't be a level. Weight in a distant band can pull a mark far out, and the centre too.", "Densities of states are of both spins, and are converged to about 5%, except beside narrow peaks and in dips. Those at the Fermi level are averaged over about 0.1 eV, so beside a steep edge they take in its tail.", "The rest of the states lies in shells that aren't named, such as most elements' outer s, or in no orbital, as between the atoms. Most metals' empty p shells aren't projected on, so their neighbours' counts and shares take in part of that weight."], "values": {"filled_shells": {"Mo 4d": {"electrons_per_atom": 5.4, "centre_eV": -2.79, "lower_mark_eV": -6.2, "upper_mark_eV": -0.9}, "Si 3p": {"electrons_per_atom": 2.6, "centre_eV": -4.32, "lower_mark_eV": -9.3, "upper_mark_eV": -1.5}}, "states_at_the_fermi_level_per_eV_per_atom": 0.3, "mean_states_per_eV_per_atom_in_ranges_from_the_fermi_level": {"−1.5 to 0 eV": 0.48, "−0.3 to 0 eV": 0.32, "0 to 0.3 eV": 0.34, "0 to 1.5 eV": 0.37}, "shares_at_the_fermi_level_percent": {"Mo 4d": 79, "Si 3p": 13, "the rest": 8}, "states_at_the_fermi_level_per_eV_per_atom_of_its_element": {"Mo 4d": 0.48, "Si 3p": 0.076}}, "structure": {"origin_choice": 2, "cell": {"a": 3.181, "c": 5.503}, "sites": [["Mo", "2c", 0.25, 0.25, 0.1478], ["Si", "2c", 0.25, 0.25, 0.6251]], "relaxed_in": "r²SCAN", "starting_structure": "a calculated one from the Alexandria database"}, "ground_state": {"method": "r²SCAN", "program": "our DFT code", "energy_above_hull_meV_per_atom": 57, "magnetic_order": "none"}, "notes_on_the_results": {"notes": ["Within 1.5 eV of the Fermi level the density of states, per eV and atom and averaged over about 0.1 eV, is highest (1.02) at the lower end of that range. Within 1.5 eV of the Fermi level it is lowest (0.23) at +0.70 eV."]}, "run_times": {"this_property": ["Our DFT code, r²SCAN single point with density of states (4 atoms, 847 k-points, 5,292-point k-mesh for the density of states): 12 s on 4 vCPUs (AMD EPYC)."]}}